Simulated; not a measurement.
{"formula": "Be2SnGeP4", "space_group": "I-4", "property": "point defect", "of": {"defect": "Ge vacancy"}, "method": {"name": "HSE06 supercell at one k-point, with the atoms held where r²SCAN left them after a search in PBEsol, and corrected for its size", "program": "VASP 6.6.1, with our DFT code for the band gap and the permittivities, and pydefect 0.10.1 for the correction"}, "notes": ["Charges from +2 to −4 were calculated, in a supercell of 48 atoms whose images lie 9.9 Å apart. There, at one mean-value k-point, away from Γ, VASP relaxed 47 defect structures with PBEsol, and then, with r²SCAN, the best at each charge that the defect held. A relaxation stops, often at its first step in the second functional, once it is predicted to gain under 4 meV more in the first or 8 meV in the second, and that gain is counted. One that runs out of steps may have up to 50 meV left. The size correction (after Kumagai and Oba) uses a static permittivity of 11.3 to 11.4 by axis.", "At a charge of −2 or above, the vacancy's holes can bond the anions around it in many ways. So further starting structures brought those anions together, or moved one towards the empty site. The most promising new structures, if any, were also relaxed in r²SCAN, and count where it finds them clearly lower. A still lower one isn't ruled out.", "The remaining notes are on the crystal's structure and ground state.", "The gap in r²SCAN is typically 20 to 30% too narrow, by our tests."], "caution": "Some of these results are doubtful; see the notes after them.", "values": {"host_band_gap_eV": 1.63, "stable_charges": [1, 0], "further_charges_may_be_stable": true, "transition_levels": [{"charges": "+1/0", "above_valence_band_eV": 0.26, "below_conduction_band_eV": 1.37}]}, "structure": {"cell": {"a": 5.298, "c": 10.646}, "sites": [["Be", "2a", 0, 0, 0], ["Be", "2c", 0, 0.5, 0.25], ["Sn", "2b", 0, 0, 0.5], ["Ge", "2d", 0, 0.5, 0.75], ["P", "8g", 0.2121, 0.235, 0.1302]], "relaxed_in": "r²SCAN", "starting_structure": "a calculated one from the Open Quantum Materials Database"}, "ground_state": {"method": "r²SCAN", "program": "our DFT code", "energy_above_hull_meV_per_atom": 15, "magnetic_order": "none"}, "notes_on_the_results": {"notes": ["VASP then ran HSE06 on three of the defect's structures and on the perfect cell, with the atoms held. Those are the states that were stable in r²SCAN or might become so, and the hybrid hasn't tested any other charge. The valence-band top is the perfect cell's highest level, moved by r²SCAN's step from its k-point to the true top, and the gap of 1.6 eV is HSE06's by our DFT code. These values leave out spin–orbit coupling, which narrows the ground state's gap by 0.03 eV.", "As the Fermi level rises through the gap, the defect's charge goes from +1 to 0. (+1/0) lies 0.26 eV above the valence-band top and 1.37 eV below the conduction-band bottom. No negative state was found to be stable in the gap.", "Counting from the valence-band top, the study from r²SCAN's energies, in the same gap, has (+1/0) at 0.25 eV.", "At a charge of 0, one P atom nearby moves 2.4 Å, into the empty site, and then has 3 P at 2.25 Å. At a charge of +1, with one unpaired electron and 43% of the atoms' spin on one Sn, one P atom nearby moves 2.3 Å, into the empty site, and then has 3 P at 2.23 to 2.26 Å.", "At a charge of 0 and +1 it has in effect become P on Ge's site beside a vacancy of P. No barrier to that change was calculated, so a plain vacancy may persist, with other levels. Only the nearest neighbours are listed, so longer bonds may be left out.", "The study in r²SCAN has these doubts, which the hybrid hasn't tested. With the Fermi level at the conduction-band bottom, Be on Ge's site and a distant vacancy of Be together cost 1.3 eV less, so there this vacancy may turn into such a pair."], "on_the_method": {"known_error": "This sort of defect wasn't checked systematically, but donors' levels deeper than 0.1 eV were 0.3 eV from measured ones on average, and anion vacancies' 0.5 eV."}}, "run_times": {"this_property": ["Our DFT code, r²SCAN single point (8 atoms, 75 k-points): 8 s on 4 vCPUs (Intel Xeon Platinum 8259CL).", "Our DFT code, HSE06 single point with band energies, 2 runs (8 atoms, 5×5×5 k-mesh): 53 s (bands at 1 k-point) and 65 s (bands at 3 k-points) on 16 vCPUs (Intel Xeon).", "Our DFT code, r²SCAN single point with band energies (8 atoms, 128 k-points, bands at 4 k-points): 6 s on 4 vCPUs (AMD EPYC).", "Our DFT code, r²SCAN DFPT Γ-point phonons, permittivity and Born charges with their ground state (8 atoms, 144 k-points, further k-points of its own for the field's response): 26 s on 16 vCPUs (AMD EPYC).", "pydefect, finite-size charge corrections, 42 runs: 1 to 4 s each on 4 vCPUs, summing to 57 s.", "Its runs, timed or not, include those on the perfect crystal, and the semilocal search for the defect's structures."]}}